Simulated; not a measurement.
{"formula": "K3AgMnCl6", "space_group": "R-3c", "property": "relaxed structure and formation energy", "method": {"name": "r²SCAN+U+rVV10 (U = 1.7 eV on Mn)", "program": "dft", "known_error": "On oxides and halides with a U in our tests, it missed measured formation enthalpies by 0.03 eV per atom and volumes by 2% on average. Its competing phases and elements may have used any of our builds. Put on one zero, their energies agreed within 0.13 meV per atom in nine of ten, but about one magnetic run in fifty ended in another state."}, "notes": ["A learned potential took the relaxation's first steps, and DFT finished it. No distortion of lower symmetry was looked for, except any that an order of spins or orbitals brings, so the crystal may be unstable against one.", "The hull is built from a list of measured and predicted phases of these elements, in the same method. Most of those were relaxed by a learned potential and then loosely by DFT, which in a few left the potential's cell as it was.", "The energies of the metals with a U, and of O₂, F₂ and Cl₂, each have a shift that is fitted to measured formation enthalpies.", "The formation energy is relative to bcc K, fcc Ag, Mn's fitted energy and Cl₂'s fitted energy.", "Our list of phases has no other structure of this formula, so none was compared.", "In our tests on five chlorides and bromides, the gap in r²SCAN with a U was up to 1.5 eV too narrow.", "r²SCAN+U+rVV10 can choose the wrong magnetic order, or give one to a crystal that really has none."], "caution": "Some of these results are doubtful; see the notes after them.", "values": {"formation_energy_eV_per_atom": -1.804, "energy_above_hull_meV_per_atom": 0, "band_gap_eV": 4.0, "gap_is_direct": false, "least_direct_gap_eV": 4.12, "density_g_per_cm3": 2.92, "volume_Å3_per_atom": 25.46, "magnetic_order": "antiferromagnetic", "kind_of_order_is_decided_in_this_method": false, "net_moment_μB_per_formula_unit": 0.0, "dimensions_of_bonding": 3, "is_polar": false, "nearest_neighbours_Å": {"Mn–Cl": 2.54, "Ag–Cl": 2.78, "K–Cl": 3.15}, "neighbours": {"K": "8 Cl at 3.15 to 3.28 Å", "Ag": "6 Cl at 2.78 Å [distorted AgCl₆ trigonal prism]", "Mn": "6 Cl at 2.54 Å [MnCl₆ octahedron]", "Cl": "1 Mn at 2.54 Å, 1 Ag at 2.78 Å (Mn–Cl–Ag 80°) and 4 K at 3.15 to 3.28 Å"}, "shortest_distances_of_other_pairs_Å": {"Ag–Mn": 3.41, "K–Mn": 3.9}, "lowest_mixture_of_other_formulas": [{"formula": "K4MnCl6", "space_group": "R-3c", "share_of_atoms": 0.667, "formation_energy_eV_per_atom": -2.097, "structure_is_by_analogy": true}, {"formula": "AgCl", "space_group": "Fm-3m", "share_of_atoms": 0.182, "formation_energy_eV_per_atom": -0.617, "structure_is_from": "the Materials Project"}, {"formula": "KMnCl3", "space_group": "Pnma", "share_of_atoms": 0.151, "formation_energy_eV_per_atom": -1.919, "structure_is_from": "the Materials Project"}], "energy_above_that_mixture_meV_per_atom": -3}, "structure": {"cell": {"a": 11.92, "c": 13.656}, "sites": [["K", "18e", 0.3802, 0, 0.25], ["Ag", "6a", 0, 0, 0.25], ["Mn", "6b", 0, 0, 0], ["Cl", "36f", 0.0282, 0.1835, 0.3888]], "relaxed_in": "r²SCAN+U+rVV10 (U = 1.7 eV on Mn)", "before_relaxation": {"source": "a guess, made by putting other elements into another crystal's structure, and relaxing or resizing it with learned potentials", "space_group": "R-3c", "cell": {"a": 12.083, "c": 13.763}, "sites": [["K", "18e", 0.3748, 0, 0.25], ["Ag", "6a", 0, 0, 0.25], ["Mn", "6b", 0, 0, 0], ["Cl", "36f", 0.0244, 0.1799, 0.39]]}}, "notes_on_the_results": {"notes": ["The lowest orders that were compared lie within 1 meV per magnetic atom of each other, so in this method the crystal would order only below about 10 K, if at all, unless other pairs of spins couple more strongly.", "Through its 6 Cl, Ag shares faces with 2 Mn. Through its 6 Cl, Mn shares faces with 2 Ag. That count leaves out K.", "The relaxed crystal is itself among the listed phases, one built by analogy with a form of K₃NaMnCl₆.", "The magnetic order is undecided, since the lowest states are too close to rank with confidence.", "The gap depends on the order: in r²SCAN+U+rVV10 and on the same k-points, another state, with a net moment of 5.0 μB per formula unit, has a gap that is 0.14 eV narrower.", "Occupations of the d shells' natural orbitals, out of 1 for each spin, with U = 1.7 eV on Mn: Mn, majority 1.00 × 5 and minority 0.10 × 2, 0.03 × 3.", "The band gap is indirect, from the zone-boundary point k = (0.5, 0.5, 0) to Γ. The least direct gap lies at Γ. Here k is in the reciprocal axes of the conventional cell."]}, "run_times": {"relaxation_and_ground_state": ["The learned potential PET-OMat, first guess at the structure, which DFT may not use (22 atoms): 7 s on 4 vCPUs (AMD EPYC).", "r²SCAN+U+rVV10 single point, 8 runs (spin-polarised): from 8 s (22 atoms, 3×3×3 k-mesh) to 30 s (22 atoms, 108 k-points) on 16 vCPUs (Intel Xeon), summing to 2.3 min.", "r²SCAN+U+rVV10 single point (22 atoms, 16 k-points, spin-polarised, light settings): 39 s on 4 vCPUs (Intel Xeon).", "r²SCAN+U+rVV10 relaxation (22 atoms, 3×3×3 k-mesh, spin-polarised, 5 steps): 22 s on 16 vCPUs (Intel Xeon).", "r²SCAN+U+rVV10 single point with band energies, 2 runs (22 atoms, 108 k-points, spin-polarised): 22 s (bands at 13 k-points) and 26 s (bands at 34 k-points) on 16 vCPUs.", "Together these used 59 vCPU-minutes."]}}